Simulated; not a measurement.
{"material": "amorphous Sn₃₉Al₃₁Ga₃₀ oxide", "nominal_atomic_percent": {"Al": 11.5, "Ga": 11.13, "O": 62.89, "Sn": 14.47}, "how_its_cells_were_made": "The learned potential PET-MAD-S 1.6 cooled 6 melts of about 98 atoms (starting temperature 3300 to 3800 K) at 72 to 83 K/ps, with its pressure corrected to DFT's, to 45% of their starting temperature, and then to 300 K in a few ps. VASP, in r²SCAN+rVV10 without spin, then relaxed each glass's atoms and volume at 0 K. Springs kept the hot anions from pairing. So fast a quench leaves more disorder than a real glass has, and the composition may really crystallise or unmix.", "cell": "Number 1 of 6. One cell's values scatter about the glass's.", "atoms_in_the_cell": {"Al": 11, "Ga": 11, "O": 61, "Sn": 14}, "structure": {"method": "A learned potential's quench, last relaxed in r²SCAN+rVV10 by our DFT code.", "cubic_cell_side_angstrom": 10.451, "positions_angstrom": {"Al": [[9.86, 1.56, 7.44], [2.88, 9.43, 5.1], [6.15, 5.39, 9.65], [9.04, 4.14, 8.3], [2.45, 8.33, 0.35], [4.18, 3.33, 5.34], [0.66, 10.33, 1.64], [1.12, 6.04, 9.54], [5.14, 8.01, 3.65], [0.69, 10.03, 8.92], [3.71, 4.93, 7.69]], "Ga": [[1.02, 4.66, 1.88], [5.17, 0.07, 7.36], [4.7, 5.47, 2.19], [9.49, 2.19, 1.87], [8.04, 0.43, 9.84], [10.42, 9.43, 5.85], [4.77, 1.47, 10.22], [3.67, 10.28, 2.26], [3.67, 2.74, 2.07], [2.67, 1.81, 7.38], [10.27, 7.27, 1.77]], "O": [[0.17, 2.46, 5.92], [3.12, 4.46, 2.31], [5.98, 1.49, 6.28], [3.98, 6.73, 3.36], [9.69, 5.55, 1.28], [6.51, 1.38, 9.31], [5.08, 3.85, 6.77], [0.63, 3.63, 3.61], [2.5, 7.78, 5.59], [4.61, 10.26, 0.67], [8.9, 4.89, 6.69], [4.24, 1.38, 8.34], [1.36, 10.23, 4.89], [6.16, 5.8, 0.92], [2.46, 3.5, 8.1], [3.92, 7.41, 0.4], [5.97, 8.49, 2.17], [8.07, 2.54, 4.5], [0.83, 0.5, 0.02], [10.24, 2.91, 8.78], [6.21, 7.47, 4.93], [0.45, 8.57, 7.5], [8.27, 7.38, 2.5], [4.56, 6.7, 7.18], [4.73, 4.62, 9.13], [1.16, 6.34, 2.82], [3.12, 2.21, 0.28], [1.16, 0.84, 7.73], [10.14, 7.79, 5.07], [0.69, 5.45, 5.66], [10.05, 5.73, 8.72], [8.11, 3.39, 1.89], [9.39, 0.18, 8.7], [8.45, 0.86, 1.15], [2.95, 2.03, 5.58], [8.64, 5.44, 4.06], [4.12, 9.47, 3.87], [3.28, 4.82, 5.59], [8.2, 7.39, 6.67], [7.4, 4.29, 9.04], [8.31, 2.54, 7.42], [4.73, 2.75, 3.82], [6.67, 0.66, 3.29], [6.18, 4.76, 3.15], [3.56, 9.81, 6.65], [2.3, 9.12, 9.21], [9.88, 9.08, 1.76], [0.96, 7.4, 0.21], [1.71, 4.79, 0.08], [0.0, 0.98, 2.93], [5.02, 8.97, 8.56], [2.69, 1.33, 2.82], [2.3, 6.27, 8.21], [7.38, 9.29, 0.13], [6.59, 9.58, 6.6], [2.14, 9.31, 1.8], [6.58, 7.03, 9.15], [0.48, 2.98, 1.15], [5.38, 2.48, 1.32], [9.26, 0.33, 6.15], [8.22, 9.4, 4.16]], "Sn": [[7.82, 9.56, 2.17], [6.55, 2.68, 3.02], [1.47, 2.87, 9.86], [7.86, 5.39, 2.13], [10.11, 6.65, 6.91], [2.25, 6.1, 4.5], [7.5, 0.58, 5.23], [6.3, 7.69, 7.22], [3.11, 8.06, 7.69], [1.29, 1.78, 4.33], [5.59, 8.4, 0.05], [6.4, 2.84, 7.85], [8.2, 7.39, 4.59], [9.6, 3.99, 5.07]]}}, "density": {"method": "The volume that VASP's r²SCAN+rVV10 gave after the learned potential's quench.", "known_error": "It was 4% from the measured density (root mean square) in 45 oxide glasses and dense films.", "g_per_cm3": 5.38}, "thermal_conductivity": {"method": "Calculated by the harmonic theory of Allen and Feldman, in r²SCAN+rVV10 without spin, by our plane-wave PAW DFT code. That relaxed the cell's atoms again at its volume, to 0.003 eV/Å, and found its force constants by perturbation theory, at 500 eV and Γ. They were interpolated to 4×4×4 wavevectors, with the long-ranged forces of the Born charges. A mode's diffusivity sums its couplings to the others by the heat flux, and we gave that sum's delta function a Gaussian's standard deviation of 1.3 meV, which is four spacings of the lower half of the modes. The modes have Bose–Einstein statistics, and the structure is frozen at every temperature. Anharmonicity, the long free paths of sound waves, any electrons' heat and a film's interfaces are left out.", "known_error": "It usually reads low, and it failed its check on films. For about 55 bulk oxide glasses at room temperature, it gave a median 0.8 of the measured value, and 0.65 to 1.1 for eight in ten. About a quarter of those were measured as diffusivities, which we multiplied by our own heat capacities. For 19 oxide and nitride films the median was 0.8 too, but that range was 0.5 to 1.6, and it predicted the changes between one laboratory's films no better than assuming none. In–Zn and In–Ga–Zn oxides read 0.45 to 0.75, and no oxide of Hf or Zr could be checked. Other temperatures are nearly unchecked, and the cold values can be much lower still, as Si₃N₄'s was at 100 K.", "at_300_k_w_per_m_k": 0.916, "along_x_y_and_z_at_300_k_w_per_m_k": [0.921, 0.942, 0.883], "by_temperature_w_per_m_k": {"100 K": 0.448, "150 K": 0.629, "200 K": 0.758, "250 K": 0.85, "300 K": 0.916, "400 K": 0.998, "500 K": 1.04, "600 K": 1.07}}, "dielectric_response": {"method": "Perturbation theory in r²SCAN+rVV10 by our DFT code, on a shifted 2×2×2 mesh, with the ions' part from the harmonic modes at Γ. One soft mode can dominate that part in a cell.", "known_error": "These weren't themselves checked against measurements. In 356 oxide cells both constants were a median 2% above those of a method in VASP, whose static constant erred by about 25% against measured oxides. That one was 1.6 to 1.8 times too high for five of nine films with much La or Zr, and only 0.4 to 0.6 of the four highest measured constants, those of Nb₂O₅, SrTa₂O₆, LaLuO₃ and a bismuth borate.", "electronic_dielectric_constant": 3.68, "static_dielectric_constant": 12.5, "mean_born_charges_e": {"Al": 2.9, "Ga": 2.99, "O": -1.99, "Sn": 4.05}}, "run_times": ["r²SCAN+rVV10 relaxation, perturbation theory with a field and Allen–Feldman sums in our DFT code (97 atoms): 514 s on 16 vCPUs (AMD EPYC)."]}